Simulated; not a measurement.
{"formula": "TiAl3", "space_group": "I4/mmm", "property": "dilute substitutional solute", "of": {"solute": "Cu"}, "method": {"name": "r²SCAN supercell, relaxed in a fixed cell and corrected for its strain", "program": "dft", "known_error": "In pure non-magnetic metals, plain r²SCAN missed 22 measured heats of solution by 0.13 eV on average and up to 0.5, 32 changes of volume by 0.6 Å³ and up to 3.8, with transition metals' the worst, and 18 bindings with a vacancy by 0.07 eV and up to 0.2, and all three heats at saturation were 0.3 to 0.7 eV too high; no compound was checked."}, "notes": ["One atom of Cu took the place of one of Ti or Al in a supercell of 64 atoms that repeats every 10.8 Å, and the atoms were relaxed in the fixed cell. Each of three unlike sites was calculated.", "No site between the atoms was calculated. Each relaxation kept its starting symmetry, so a lower form with less would have been missed. Zero-point motion and the entropy of vibrations are left out.", "An element's sites are numbered in the order in which the structure lists them."], "caution": "The crystal's structure or ground state is in some doubt; see the notes after the results.", "structure": {"cell": {"a": 3.824, "c": 8.562}, "sites": [["Ti", "2a", 0, 0, 0], ["Al", "2b", 0, 0, 0.5], ["Al", "4d", 0, 0.5, 0.25]], "relaxed_in": "r²SCAN", "starting_structure": "a calculated one from the Materials Project"}, "values": {"replaces": "Ti", "heat_of_solution_from_its_element_eV": 0.34, "chemical_potential_of_the_replaced_atom_for_that_heat_from_its_element_eV": -1.72, "replaces_at_saturation": "Al", "site_at_saturation": ["Al", "4d", 0, 0.5, 0.25], "heat_of_solution_at_saturation_eV": 0.88, "change_of_volume_Å3_per_solute_atom": -2.8, "strongest_binding_with_a_neighbouring_vacancy_that_is_not_rare_at_that_chemical_potential_eV": -0.09, "that_vacancy_is_of": "Ti"}, "ground_state": {"method": "r²SCAN", "program": "dft", "energy_above_hull_meV_per_atom": 9, "magnetic_order": "none"}, "notes_on_the_results": {"notes": ["Its heat of solution on Ti is 0.34 eV, counted from fcc Cu (space group Fm-3m). That is for the growth of the host that favours the solute most, with a chemical potential, counted from the element at 0 K, of −1.72 eV for Ti, in equilibrium with elemental Al. It would be 0.49 eV on Al2 and 0.88 eV on Al1, in the growth that favours each. So those differences aren't site preferences. In a growth in which the host is poorest in Ti, the Cu prefers the site of Ti to that of Al2 by 0.47 eV. In a growth in which the host is poorest in Al, the Cu prefers the site of Al2 to that of Ti by 0.78 eV. At saturation the heat on Al2 is 0.88 eV, with chemical potentials, counted from the elements at 0 K, of −0.26 eV for Cu and −0.19 eV for Al, in equilibrium with solid Ti₂CuAl₅ from our own calculations. That heat depends on how stable solid Ti₂CuAl₅ really is, for which only a predicted structure was used. The higher that is, the less dissolves.", "Relaxing moves the nearest atoms: 12 Al by 0.01 Å outwards on average. By the cell's stress and the host's bulk modulus, each atom of Cu would shrink the crystal by 2.8 Å³, or 18% of a mean atom's volume. The Cu has next to no moment.", "Its binding energy with a vacancy of Ti at 3.82 Å is −0.09 eV, so they repel. There the Cu, which is on Ti, moves 0.15 Å towards the empty site. With other neighbours it is 0.77 eV for Al1 at 2.70 Å and 0.54 eV for Al2 at 2.87 Å. Each is counted from the solute and the vacancy in cells of their own, with every cell corrected for its strain. A lone vacancy takes 0.90 eV on Ti, 2.56 eV on Al1 and 2.82 eV on Al2, in the growth for which the heat of solution is given. A kind that takes over 0.3 eV more than the cheapest is rare, and its binding doesn't count.", "The remaining notes are on the crystal's structure and ground state.", "The crystal lies 9 meV per atom above another structure of this formula, in space group I4/mmm too but with its atoms arranged differently."]}, "run_times": {"this_property": ["Choice of a supercell: 3 s on 16 vCPUs (AMD EPYC).", "r²SCAN single point, 8 runs: from 6 s (4 atoms, 2,304 k-points) to 3.2 min (63 atoms, 144 k-points) on 4 vCPUs, summing to 9.9 min.", "r²SCAN single point, 16 runs: from 30 s (64 atoms, 16 k-points, spin-polarised) to 4.2 min (63 atoms, 144 k-points) on 16 vCPUs, summing to 26 min.", "r²SCAN relaxation in a fixed cell, 16 runs (16 k-points): from 9 s (64 atoms, 4 steps) to 64 s (63 atoms, 6 steps) on 16 vCPUs, summing to 7.7 min.", "r²SCAN relaxation in a fixed cell, 3 runs (16 k-points): from 59 s (64 atoms, 4 steps) to 1.7 min (63 atoms, spin-polarised, 2 steps) on 4 vCPUs (Intel Xeon), summing to 3.8 min.", "Together these used 9.8 vCPU-hours.", "Its runs, timed or not, include those on the perfect crystal, but not any shared ones behind its elements' energies and its competing phases."]}}